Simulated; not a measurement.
{"material": "amorphous Si₅₅Al₄₅ oxynitride with 42% N", "family": "silicate glasses and oxynitrides", "design": {"base": "Si", "second": "Al", "second_percent": 45, "third": null, "third_percent": 0, "fourth": null, "fourth_percent": 0, "nitrogen": 42}, "nominal_atomic_percent": {"Al": 18.24, "N": 24.97, "O": 34.49, "Si": 22.29}, "method": "One cell of this glass, which learned potentials quenched from the melt and DFT then relaxed. One cell's values scatter about the glass's. Springs kept the hot anions from pairing. So fast a quench leaves more disorder than a real glass has, and the composition may really crystallise or unmix. VASP then calculated the cells in r²SCAN+rVV10 at one k-point, without spin. A cell counts as relaxed if no force is over 0.15 eV/Å. A learned potential proposes how the ions follow a strain or a field, and directions in which it slides are pinned. That can leave one cell's modulus a fifth too high. The moduli are Voigt's averages, an upper bound. Neighbours are counted within 1.32 times the cation's usual distance to its three nearest anions, and their means are over the cations. The mean bond length averages each kind of bond's median. The formation energy is from the elements' crystals and molecules, whose runs had their own cutoff and k-meshes, with no correction. The electrons' responses are plain r²SCAN's. The spectrum is of independent electrons on a finer mesh, with the empty bands raised by HSE06's shift. Tauc's line is fitted where α is 30,000 to 200,000 per cm, and no gap is given where it ends well below the cells' lowest transitions. The index is at 633 nm, from ε∞ in a finite field, with that spectrum's dispersion.", "check_against_measurements": {"summary": "Against measurements on dense films and bulk glasses of oxides and oxynitrides, this method's mean error, and its root-mean-square error in a change, were: density 1% low and 5% (45 cases); Young's modulus 18% low and 21% (29 cases); index 1% high and 3% (34 cases); dielectric constant κ 3% low and 37% (76 cases); Tauc gap 13% low and 23% (31 cases, and 1 with no value). Over amorphous materials of all sorts, they were 1% high and 2% for 50 bond lengths, and 1% high and 13% for 53 coordination numbers. No formation energy or thermal conductivity was compared.", "properties": {"density": {"bar": "met", "least_change_taken_as_resolved": "12%"}, "Young's modulus": {"bar": "missed, with an error in a change of 21% (23% among films), against a bar of 11% and 64% for predicting no change", "least_change_taken_as_resolved": "26%"}, "refractive index": {"bar": "missed, with an error in a change of 4.1% among films, against a bar of 3.5% and 19% for predicting no change", "least_change_taken_as_resolved": "7%"}, "dielectric constant κ": {"bar": "missed, with an error in a change of 37% (45% among films), against a bar of 15% and 90% for predicting no change", "least_change_taken_as_resolved": "45%"}, "Tauc gap": {"bar": "missed, with an error in a change of 23%, against a bar of 9% and 39% for predicting no change", "least_change_taken_as_resolved": "26%"}, "mean bond length": {"bar": "missed, with an error in a change of 2.7% among films, against a bar of 2% and 22% for predicting no change", "least_change_taken_as_resolved": "4%"}, "mean coordination number": {"bar": "missed, with an error in a change of 13% (15% among films), against a bar of 10% and 69% for predicting no change", "least_change_taken_as_resolved": "17%"}}}, "atoms_in_the_cell": {"Al": 19, "N": 25, "O": 35, "Si": 22}, "density_g_per_cm3": 2.767, "youngs_modulus_gpa": 140.56, "mean_coordination": 4.122, "mean_bond_length_angstrom": 1.755, "formation_energy_ev_per_atom": -2.195, "static_dielectric_constant": 7.577, "refractive_index": 1.752, "tauc_gap_ev": 5.08, "bulk_modulus_gpa": 85.893, "shear_modulus_gpa": 57.266, "electronic_dielectric_constant": 3.008, "hse06_gap_between_levels_at_gamma_ev": 4.352, "failures": [], "structure_from_the_learned_potential": {"cubic_cell_side_angstrom": 10.705, "positions_angstrom": {"Al": [[1.021, 3.372, 9.351], [1.209, 6.438, 9.497], [3.426, 5.458, 8.496], [1.087, 5.101, 6.857], [4.217, 4.224, 2.786], [10.673, 8.15, 3.373], [4.424, 7.768, 1.098], [8.472, 7.949, 8.977], [3.424, 4.836, 0.366], [1.919, 2.147, 1.461], [7.904, 1.651, 4.794], [4.65, 1.769, 0.529], [6.314, 6.155, 9.984], [1.806, 1.933, 7.035], [3.03, 9.365, 2.794], [5.504, 3.442, 9.139], [9.322, 3.52, 2.825], [5.549, 7.916, 4.03], [8.568, 6.459, 4.016]], "N": [[2.355, 5.29, 3.94], [9.046, 8.189, 4.343], [8.606, 3.128, 1.216], [9.937, 1.907, 6.682], [3.508, 3.199, 1.405], [5.744, 10.604, 7.464], [0.023, 6.038, 8.129], [8.605, 4.262, 7.246], [9.155, 8.952, 10.3], [4.017, 7.111, 4.584], [5.326, 7.744, 10.25], [3.713, 6.148, 1.76], [1.459, 2.086, 5.226], [7.988, 6.243, 9.063], [4.846, 4.554, 4.473], [4.762, 5.016, 9.705], [2.081, 4.83, 9.804], [0.11, 4.523, 5.382], [0.967, 9.864, 10.174], [4.995, 1.604, 9.196], [3.628, 9.84, 9.154], [8.386, 10.704, 5.503], [9.563, 0.948, 10.115], [9.76, 3.526, 9.273], [2.938, 5.437, 6.749]], "O": [[1.379, 3.518, 7.616], [2.906, 7.202, 8.984], [8.225, 4.761, 3.512], [7.652, 1.916, 8.275], [1.885, 7.992, 3.183], [7.681, 8.769, 7.715], [3.02, 9.079, 0.978], [7.035, 1.507, 3.331], [0.619, 2.7, 0.356], [7.061, 5.504, 5.506], [10.307, 10.25, 7.717], [1.169, 1.439, 8.744], [10.451, 6.363, 3.484], [5.41, 0.532, 1.529], [3.242, 1.014, 7.072], [8.069, 0.029, 1.462], [2.907, 0.93, 0.417], [1.133, 1.205, 2.688], [4.657, 8.636, 2.65], [7.067, 5.423, 0.669], [5.91, 4.074, 7.582], [6.698, 6.647, 3.446], [7.071, 10.57, 9.817], [6.482, 8.655, 5.474], [0.292, 3.988, 2.708], [9.481, 2.393, 4.197], [0.322, 10.476, 5.044], [6.147, 2.961, 0.135], [0.54, 7.244, 0.137], [10.571, 9.072, 1.923], [2.798, 10.54, 3.998], [6.858, 9.63, 3.369], [5.024, 8.041, 7.587], [6.106, 4.029, 2.51], [7.073, 2.89, 5.6]], "Si": [[7.058, 3.908, 1.123], [9.67, 2.563, 0.032], [0.69, 5.032, 3.871], [6.459, 5.007, 3.953], [6.755, 0.275, 2.375], [9.233, 5.263, 8.489], [10.678, 8.724, 0.359], [4.222, 0.403, 8.142], [3.655, 5.549, 5.245], [7.089, 4.203, 6.511], [0.129, 0.235, 9.15], [10.632, 2.839, 5.351], [7.885, 9.338, 4.656], [9.006, 2.755, 7.868], [2.606, 10.138, 10.491], [6.524, 0.83, 8.671], [1.467, 0.738, 4.211], [4.24, 8.216, 9.024], [6.24, 9.012, 7.095], [2.986, 6.717, 3.257], [9.917, 0.186, 6.235], [8.451, 10.453, 10.647]]}}, "structure_relaxed_by_dft": {"cubic_cell_side_angstrom": 10.698, "positions_angstrom": {"Al": [[1.014, 3.367, 9.341], [1.215, 6.439, 9.495], [3.427, 5.451, 8.494], [1.088, 5.101, 6.854], [4.19, 4.228, 2.813], [10.666, 8.146, 3.375], [4.423, 7.768, 1.09], [8.46, 7.939, 8.983], [3.419, 4.832, 0.373], [1.916, 2.149, 1.459], [7.9, 1.652, 4.786], [4.642, 1.772, 0.53], [6.309, 6.145, 9.984], [1.807, 1.928, 7.03], [3.025, 9.374, 2.786], [5.512, 3.441, 9.126], [9.327, 3.523, 2.82], [5.553, 7.928, 4.017], [8.559, 6.454, 4.029]], "N": [[2.378, 5.277, 3.929], [9.044, 8.183, 4.34], [8.598, 3.119, 1.216], [9.913, 1.902, 6.674], [3.504, 3.202, 1.417], [5.744, 10.599, 7.453], [0.026, 6.037, 8.131], [8.61, 4.261, 7.238], [9.146, 8.938, 10.306], [4.027, 7.107, 4.584], [5.334, 7.74, 10.238], [3.714, 6.146, 1.753], [1.446, 2.082, 5.227], [7.974, 6.234, 9.059], [4.865, 4.553, 4.487], [4.755, 5.003, 9.705], [2.082, 4.821, 9.793], [0.117, 4.527, 5.376], [0.963, 9.856, 10.164], [4.981, 1.608, 9.18], [3.625, 9.83, 9.144], [8.368, 0.002, 5.502], [9.547, 0.943, 10.102], [9.749, 3.523, 9.271], [2.936, 5.436, 6.75]], "O": [[1.366, 3.512, 7.605], [2.907, 7.194, 8.991], [8.227, 4.765, 3.486], [7.639, 1.926, 8.284], [1.889, 7.993, 3.192], [7.686, 8.762, 7.714], [3.014, 9.079, 0.972], [7.024, 1.496, 3.332], [0.617, 2.691, 0.354], [7.095, 5.518, 5.486], [10.303, 10.235, 7.706], [1.163, 1.441, 8.733], [10.462, 6.363, 3.49], [5.389, 0.527, 1.532], [3.229, 0.995, 7.058], [8.052, 0.012, 1.468], [2.902, 0.944, 0.397], [1.133, 1.2, 2.682], [4.639, 8.623, 2.643], [7.06, 5.411, 0.671], [5.928, 4.099, 7.581], [6.694, 6.651, 3.433], [7.057, 10.566, 9.813], [6.484, 8.64, 5.476], [0.307, 3.983, 2.702], [9.474, 2.397, 4.192], [0.313, 10.466, 5.035], [6.144, 2.947, 0.128], [0.552, 7.237, 0.15], [10.58, 9.08, 1.93], [2.796, 10.538, 4.004], [6.823, 9.612, 3.38], [5.021, 8.034, 7.576], [6.093, 4.023, 2.512], [7.082, 2.899, 5.589]], "Si": [[7.051, 3.895, 1.13], [9.661, 2.556, 0.029], [0.703, 5.031, 3.866], [6.459, 5.007, 3.938], [6.735, 0.263, 2.377], [9.227, 5.266, 8.481], [10.673, 8.718, 0.367], [4.216, 0.395, 8.125], [3.669, 5.551, 5.254], [7.102, 4.217, 6.496], [0.122, 0.231, 9.14], [10.621, 2.844, 5.353], [7.882, 9.329, 4.655], [8.998, 2.75, 7.862], [2.599, 10.138, 10.476], [6.512, 0.832, 8.666], [1.46, 0.738, 4.212], [4.242, 8.21, 9.018], [6.243, 9.004, 7.091], [2.997, 6.722, 3.252], [9.902, 0.181, 6.229], [8.439, 10.44, 10.643]]}}, "run_times": ["melt and quench on the learned potential PET-MAD-S 1.6 (with VASP's single points, to correct its pressure), 6 runs (99 to 101 atoms): 5,156 to 11,099 s each on 4 vCPUs (AMD EPYC).", "r²SCAN+rVV10 relaxation in VASP, 6 runs (99 to 101 atoms): 136 to 396 s each on 16 vCPUs (AMD EPYC, Intel Xeon).", "r²SCAN response to a field in VASP, 4 runs (99 to 101 atoms): 322 to 1,270 s each on 16 vCPUs (AMD EPYC, Intel Xeon).", "r²SCAN+rVV10 force constants in VASP, 4 runs (99 to 101 atoms): 338 to 612 s each on 16 vCPUs (AMD EPYC, Intel Xeon).", "r²SCAN+rVV10 elastic constants in VASP, 6 runs (99 to 101 atoms): 487 to 951 s each on 16 vCPUs (AMD EPYC, Intel Xeon).", "HSE06 levels in VASP, 4 runs (99 to 101 atoms): 89 to 156 s each on 16 vCPUs (AMD EPYC).", "r²SCAN optical spectrum in VASP, 4 runs (99 to 101 atoms): 279 to 694 s each on 16 vCPUs (AMD EPYC, Intel Xeon)."]}